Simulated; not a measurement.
{"formula": "Sn3S4", "space_group": "C2/m", "property": "band gap under pressure", "method": {"name": "r²SCAN+rVV10, from cells of slightly less and more volume with the shape and atoms relaxed, at 0 K", "program": "dft", "known_error": "In our tests of r²SCAN on nine mostly stiff crystals without moments, the gap's dE/d ln V was on average 1.0 eV from the measured one and its dE/dP 7 meV per GPa, though a soft crystal's error per GPa can be many times that."}, "notes": ["Its molecules, chains or layers are only weakly bound to one another, so the modulus, and any slope per GPa, is rough.", "The slopes leave out spin–orbit coupling, which can change them."], "caution": "The crystal's structure or ground state is in some doubt; see the notes after the results.", "structure": {"cell": {"a": 15.052, "b": 3.766, "c": 6.293, "beta": 108.37}, "sites": [["Sn", "2a", 0, 0, 0], ["Sn", "4i", 0.2588, 0, 0.2745], ["S", "4i", 0.1462, 0, 0.8425], ["S", "4i", 0.4189, 0, 0.7339]], "relaxed_in": "r²SCAN+rVV10", "starting_structure": "a calculated one from the Alexandria database"}, "values": {"gap_slope_with_pressure_meV_per_GPa": -93.9, "gap_slope_with_log_volume_eV": 3.21, "least_direct_gap_slope_with_log_volume_eV": 3.21, "hydrostatic_bulk_modulus_GPa": 34.2}, "ground_state": {"method": "r²SCAN+rVV10", "program": "dft", "energy_above_hull_meV_per_atom": 90, "band_gap_eV": 0.46, "band_gap_with_spin_orbit_eV": 0.46, "magnetic_order": "none"}, "notes_on_the_results": {"notes": ["With 2% less and more volume (steps of 0.02 in ln V), and the shape and atoms relaxed, the pressure changes by +0.76 and −0.61 GPa, which is a bulk modulus of 34.2 GPa. Each 1% of volume changes a by 0.22%, b by 0.10% and c by 0.75%, and the angles too.", "The r²SCAN+rVV10 gap changes by −65 meV when squeezed and by +63 meV when stretched, so dE/d ln V is 3.21 eV and dE/dP is −93.9 meV per GPa.", "The gap stays direct, so the least direct gap has nearly the same slope.", "The remaining notes are on the crystal's structure and ground state.", "In r²SCAN+rVV10, a gap as narrow as this crystal's is often half the real one, or less."]}, "run_times": {"this_property": ["r²SCAN+rVV10 relaxation in a fixed cell, 9 runs (7 atoms, 225 k-points): from 5 s (1 step) to 17 s (6 steps) on 16 vCPUs (AMD EPYC), summing to 1.7 min.", "r²SCAN+rVV10 single point with band energies, 3 runs (7 atoms, 135 k-points, bands at 75 k-points): 11 s each on 4 vCPUs (AMD EPYC), summing to 33 s.", "Together these used 29 vCPU-minutes."]}}